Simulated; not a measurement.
{"formula": "C8H10N4O5", "space_group": "P-1", "property": "spin–orbit splittings at the band edges", "method": {"name": "r²SCAN with spin–orbit coupling", "program": "dft", "known_error": "In our tests on 11 semiconductors with no atom heavier than tellurium, r²SCAN's split-off energies were typically 5% under the measured ones (in Carrier and Wei, arXiv:cond-mat/0403409), while its gaps are usually too narrow, and its spin splittings have had only one test against measurement (Sakano et al., arXiv:1205.3005)."}, "notes": ["The bands, and so the gap, were made self-consistent with spin–orbit coupling, with no atom moved.", "The crystal has an inversion, which with time reversal keeps every level twofold, so no band's spins are split.", "Coordinates of k are in the reciprocal axes of the conventional cell.", "The remaining notes are on the crystal's structure and ground state.", "In a crystal of molecules, the gap in r²SCAN+rVV10 was typically 35 to 45% narrower than by G₀W₀ in our tests."], "values": {"r²SCAN_gap_without_the_coupling_eV": 2.9, "r²SCAN_gap_with_the_coupling_eV": 2.9, "valence_top_at": "zone-boundary point k = (0, 0.5, −0.5)", "conduction_bottom_at": "near k = (0.25, −0.5, 0.25)", "valence_spin_splitting_meV": 0, "valence_spin_splitting_coefficient_α_eV_Å": 0, "conduction_spin_splitting_meV": 0, "conduction_spin_splitting_coefficient_α_eV_Å": 0}, "structure": {"cell": {"a": 5.438, "b": 5.935, "c": 15.514, "alpha": 98.93, "beta": 93.15, "gamma": 100}, "sites": [["C", "2i", 0.0862, 0.2244, 0.3983], ["C", "2i", 0.0866, 0.2099, 0.9247], ["C", "2i", 0.1455, -0.0015, 0.7768], ["C", "2i", 0.1723, 0.0183, 0.8668], ["C", "2i", 0.1935, 0.8156, 0.631], ["C", "2i", 0.2942, 0.8631, 0.9034], ["C", "2i", 0.3449, 0.6757, 0.7595], ["C", "2i", 0.3808, 0.6911, 0.8491], ["H", "2i", -0.0041, 0.2647, 0.5261], ["H", "2i", 0.067, 0.1192, 0.7427], ["H", "2i", 0.1337, 0.5478, 0.0708], ["H", "2i", 0.1728, 0.7382, 0.1708], ["H", "2i", 0.281, 0.6773, 0.5991], ["H", "2i", 0.2883, 0.9787, 0.6138], ["H", "2i", 0.3108, 0.2712, 0.5115], ["H", "2i", 0.3196, 0.8784, 0.9739], ["H", "2i", 0.4075, 0.5455, 0.714], ["H", "2i", 0.4769, 0.5693, 0.8757], ["O", "2i", 0.0329, 0.6806, 0.3387], ["O", "2i", 0.1863, 0.273, 1.0005], ["O", "2i", 0.2459, 0.2159, 0.3455], ["O", "2i", 0.3807, 0.759, 0.421], ["O", "2i", 0.3867, 0.7406, 0.2799], ["N", "2i", 0.0947, 0.6938, 0.1079], ["N", "2i", 0.1343, 0.2632, 0.485], ["N", "2i", 0.2315, 0.8296, 0.7256], ["N", "2i", 0.2681, 0.7264, 0.3464]], "relaxed_in": "r²SCAN+rVV10", "starting_structure": "a measured one from the Crystallography Open Database"}, "ground_state": {"method": "r²SCAN+rVV10", "program": "dft", "energy_above_hull_meV_per_atom": 308, "magnetic_order": "none"}, "notes_on_the_results": {"notes": ["Without the coupling, neither edge is a threefold level that lies clear of the other bands, so no split-off energy is given."]}, "run_times": {"this_property": ["r²SCAN single point, 2 runs (54 atoms): 6 s (24 k-points) and 28 s (98 k-points) on 16 vCPUs (Intel Xeon).", "r²SCAN single point with band energies, 3 runs (54 atoms, 24 k-points): from 7 s (bands at 38 k-points) to 18 s (bands at 15 k-points) on 16 vCPUs, summing to 41 s.", "r²SCAN+SOC single point with band energies (54 atoms, 24 k-points, with a search for the band edges over many further k-points): 22 s on 16 vCPUs (AMD EPYC).", "Together these used 26 vCPU-minutes."]}}